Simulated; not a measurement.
{"formula": "SrSO4", "space_group": "Pnma", "property": "point defect", "of": {"defect": "Cl on O's site", "site": ["O", "4c", 0.1952, 0.25, 0.542]}, "method": {"name": "r²SCAN supercell at one k-point, searched from several starting structures in PBEsol, relaxed in VASP, given its energies by single points in our DFT code, corrected for its size, and set against HSE06's band edges", "program": "VASP 6.6.1 for the supercells' structures, with our DFT code for their energies, our DFT code for the band edges and the permittivity, and pydefect 0.10.1 for the correction", "known_error": "Twenty donors' levels were 0.15 eV from measured ones on average, but the seven deeper than 0.1 eV were 0.4 off and the worst 1.4, and localised holes were up to 0.8 eV too deep; formation energies were 0.5 eV off for Schottky and Frenkel pairs, nearly all in halides, and a like calculation of neutral oxygen vacancies was 0.8 eV off. All those tests but the oxygen vacancies' had VASP's energies for the supercells, and not our DFT code's. The cells weren't relaxed again in our DFT code, which would usually change the energies only slightly. A capture's relaxation and emission peak are more sensitive to that."}, "notes": ["The remaining notes are on the crystal's structure and ground state.", "The gap in r²SCAN is typically 20 to 30% too narrow, by our tests."], "caution": "Some of these results are doubtful; see the notes after them.", "structure": {"cell": {"a": 8.361, "b": 5.353, "c": 6.883}, "sites": [["Sr", "4c", 0.1838, 0.25, 0.1572], ["S", "4c", 0.0629, 0.25, 0.6842], ["O", "4c", 0.1952, 0.25, 0.542], ["O", "4c", 0.4057, 0.25, 0.9095], ["O", "8d", 0.0781, 0.0249, 0.8104]], "relaxed_in": "r²SCAN", "starting_structure": "a measured one from the Crystallography Open Database"}, "values": {"host_band_gap_eV": 8.09, "stable_charges": [1, 0, -1], "transition_levels": [{"charges": "+1/0", "above_valence_band_eV": null, "below_conduction_band_eV": null}, {"charges": "0/-1", "above_valence_band_eV": 3.94, "below_conduction_band_eV": 4.15, "kind": "hole localised at the defect"}], "formation_energy_with_fermi_level_at_valence_band_top_eV": {"+1": -0.98, "0": 2.46, "-1": 6.4}, "formation_energy_with_fermi_level_in_mid_gap_eV": 2.35, "growth_for_these_energies": {"favours_the_defect": "most", "chemical_potentials_from_elements_at_0_K_eV": {"Cl": -1.2, "O": -2.09}, "in_equilibrium_with": ["Cl₂ gas at 1000 K and 1 bar", "elemental S", "solid SrCl₂ from the Materials Project"]}, "unpaired_electrons": {"+1": 0, "0": 1, "-1": 0}, "capture_of_a_carrier": {"charge_before": 0, "captures": "electron", "zero_phonon_line_eV": 4.15, "relaxation_energy_eV": 2.15, "mean_phonon_energy_meV": 66, "huang_rhys_factor": 32.8, "classical_barrier_to_nonradiative_capture_eV": 0.46, "emission_peak_if_radiative_eV": 2.0, "emission_width_at_300_K_eV": 0.96}}, "ground_state": {"method": "r²SCAN", "program": "our DFT code", "energy_above_hull_meV_per_atom": 0, "magnetic_order": "none"}, "notes_on_the_results": {"notes": ["Charges from +1 to −1 were calculated, in a supercell of 96 atoms whose images lie 10.8 Å apart. There, at one mean-value k-point, away from Γ, VASP relaxed 13 defect structures with PBEsol, and then, with r²SCAN, the best at each charge that the defect held. A relaxation stops, often at its first step in the second functional, once it is predicted to gain under 4 meV more in the first or 8 meV in the second, and that gain is counted. One that runs out of steps may have up to 50 meV left. The size correction (after Kumagai and Oba) uses a static permittivity of 8 to 38 by axis. Of three sites it is on the one that is lowest at a charge of +1, by 0.18 and 0.35 eV in PBEsol. Its other charges were started only there, and on another site its levels may differ.", "Aligned by the mean electrostatic potential, HSE06's valence-band top lies 0.84 eV below r²SCAN's, and its conduction-band bottom 0.30 eV above r²SCAN's, whose gap is 6.96 eV with the supercell's settings. Unless it is said below, a deep level stays put while those edges move, so its depth changes by that edge's shift.", "The formation energies and levels are from single points in our DFT code with r²SCAN, at the same k-point, on the structures that VASP relaxed: the perfect cell's and the defect's at charges of +1, 0 and −1, and also as the trapped hole distorts it. The elements' energies are our DFT code's too, as the chemical potentials are. The structures, the spins, the orbitals that decide which states count and the relaxation that follows a capture are VASP's. So are r²SCAN's own gap and band edges above, and the energy by which the perfect crystal traps a carrier, which therefore compares only roughly with the energies here.", "The level (+1/0) isn't settled, since if the localised hole comes out too deep, it comes out too near the valence band. The crossing (+1/−1) doesn't depend on that, and lies 3.69 eV above the valence-band top. At the level (0/−1) the hole is localised on and around one S (one with 3 O neighbours). Its energy is taken from the orbital that it empties, in the distorted cell with that orbital filled, since r²SCAN would spread it out, and moves with the valence-band top from r²SCAN to HSE06.", "At a charge of +1, it has 1 S at 2.04 Å and 1 Sr at 2.96 Å, where O had 1 S at 1.48 Å and 1 Sr at 2.65 Å, and lies 0.4 Å off the site. At a charge of −1, it has 7 O at 2.66 to 3.03 Å, 2 S at 2.70 to 3.03 Å and 4 Sr at 2.85 to 3.11 Å, where O had 1 S at 1.48 Å, 3 O at 2.41 to 3.08 Å and 3 Sr at 2.65 to 2.97 Å, and lies 1.1 Å off the site, and one O atom has moved 0.9 Å away from the defect's site. At a charge of 0 the defect has the localised hole. 36% of its orbital is on one S, with 24% on one Cl and 35% in all on three O nearby. The S's 3 bonds to O, of 1.54 Å, shorten by 0.05 Å. The S moves 0.22 Å relative to those neighbours. Of the atoms that hold it, one Cl and one O close from 4.18 to 3.65 Å.", "At a charge of 0 the defect can capture an electron from the conduction-band bottom, which frees 4.15 eV. The atoms then move, by 5.7 amu^½ Å in mass-weighted distance, and give 2.15 eV to phonons, so the emission peaks at 2.00 eV. Of that relaxation, 0.54 eV is the correction for the cell's size, mostly for the ions' polarisation beyond it. The motion and its forces are only those within the cell. By the forces that set off that motion, the phonons' mean energy is 66 meV, and so the Huang–Rhys factor is 33. That makes the band 0.89 eV wide at half its height in the cold, and 0.96 eV at 300 K. The two states' parabolas cross 0.46 eV up, which is the classical barrier to capture without light. Any error in HSE06's gap passes into these energies. Stiff modes rule the phonons' mean energy, so the Huang–Rhys factor is a lower bound. The electron is taken from its band's edge, though by this method it first traps itself in this crystal, by 1.93 eV, which would lower the zero-phonon line by as much. In our tests in GaN, this method's emission peaks were 0.15 to 0.9 eV too low.", "By this method a hole also traps itself in the perfect crystal, by 1.08 eV, so no more than the rest of its depth binds it to the defect.", "These numbers aren't settled, and are only for information. Counted from the valence-band top, the runs put the level (+1/0) at 3.44 eV.", "Cl₂ and O₂ are taken as no richer than at 1000 K and 1 bar, and all else is at 0 K. With the Fermi level less than 0.98 eV above the valence-band top, or less than 1.69 eV below the conduction-band bottom, its energy is below zero, so it would form until it had pushed the Fermi level back. The supercell's shape and volume were held, and the strain around this Cl reaches its images, so the formation energies may be too high or too low.", "The charge 0 is stable by only 0.25 eV, which is within this method's error, so it may not be stable at all. Only the nearest neighbours are listed, so longer bonds may be left out. HSE06 often makes so wide a gap too narrow, by a few tenths of an eV or, in the widest, by over 2 eV, so levels may lie further from one edge or both than is given, and one just inside the true gap may be missed. The edges' error also passes into the formation energies of charged states, and of those with a shallow or localised carrier.", "Another form of this crystal is 2 meV per atom lower, so this one may be unstable to a distortion that this supercell can't hold."]}, "run_times": {"this_property": ["Our DFT code, r²SCAN single point (24 atoms, 36 k-points): 10 s on 4 vCPUs (AMD EPYC).", "Our DFT code, HSE06 single point with band energies (24 atoms, 24 k-points, bands at 3 k-points): 70 s on 16 vCPUs (AMD EPYC).", "Our DFT code, r²SCAN single point with band energies (24 atoms, 90 k-points, bands at 4 k-points): 19 s on 4 vCPUs (AMD EPYC).", "Our DFT code, r²SCAN DFPT Γ-point phonons, permittivity and Born charges with their ground state (24 atoms, 36 k-points, further k-points of its own for the field's response): 47 s on 16 vCPUs (AMD EPYC).", "pydefect, finite-size charge corrections, 17 runs: 2 to 4 s each on 4 vCPUs (AMD EPYC), summing to 47 s.", "Our DFT code, r²SCAN single point, 5 runs (96 atoms, 1 k-point): from 24 s (charged cell) to 52 s (spin-polarised) on 4 vCPUs (Intel Xeon), summing to 3.0 min.", "Our DFT code, r²SCAN single point with band energies (24 atoms, 90 k-points, bands at 14 k-points): 47 s on 4 vCPUs (Intel Xeon).", "Its runs, timed or not, include those on the perfect crystal, and any on an element, but not those behind its hull of competing phases."]}}